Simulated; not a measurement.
{"material": "amorphous Si₉₅B₅ oxynitride with 5% N", "nominal_atomic_percent": {"B": 1.71, "N": 3.29, "O": 62.54, "Si": 32.46}, "how_its_cells_were_made": "The learned potential PET-MAD-S 1.6 cooled 6 melts of about 101 atoms (starting temperature 4300 to 4500 K) at 120 K/ps, with its pressure corrected to DFT's, to 45% of their starting temperature, and then to 300 K in a few ps. VASP, in r²SCAN+rVV10 without spin, then relaxed each glass's atoms and volume at 0 K. Springs kept the hot anions from pairing. So fast a quench leaves more disorder than a real glass has, and the composition may really crystallise or unmix.", "cell": "Number 4 of 6. One cell's values scatter about the glass's.", "atoms_in_the_cell": {"B": 1, "N": 3, "O": 63, "Si": 33}, "structure": {"method": "A learned potential's quench, last relaxed in r²SCAN+rVV10 by our DFT code.", "cubic_cell_side_angstrom": 11.344, "positions_angstrom": {"B": [[0.85, 7.14, 10.56]], "N": [[8.2, 8.75, 3.86], [7.41, 3.78, 5.0], [5.59, 11.06, 7.97]], "O": [[0.39, 2.25, 11.12], [4.09, 9.3, 9.5], [10.47, 8.61, 8.2], [9.17, 9.11, 10.32], [1.26, 2.89, 6.02], [10.79, 3.68, 1.59], [4.5, 6.29, 3.0], [6.03, 5.76, 0.77], [9.74, 4.44, 3.79], [2.97, 9.1, 0.51], [9.22, 6.54, 11.16], [9.36, 4.78, 6.29], [5.6, 1.82, 3.93], [2.66, 11.04, 8.23], [9.78, 4.02, 10.58], [5.63, 2.69, 8.32], [10.27, 1.13, 2.78], [9.49, 5.8, 8.69], [1.65, 7.74, 2.41], [11.04, 6.13, 2.33], [11.13, 3.93, 7.94], [1.01, 4.18, 3.65], [2.51, 5.11, 5.62], [8.72, 10.65, 1.82], [7.11, 6.37, 3.05], [9.88, 2.13, 5.08], [2.34, 4.14, 8.08], [0.3, 7.81, 0.26], [7.62, 6.56, 5.6], [1.79, 10.22, 2.66], [11.29, 6.44, 6.91], [10.08, 8.49, 5.71], [10.39, 8.68, 2.33], [9.27, 1.72, 0.5], [4.32, 7.06, 10.74], [5.83, 4.06, 2.69], [0.79, 0.65, 4.38], [3.14, 7.62, 4.96], [8.62, 10.72, 8.44], [8.02, 2.46, 3.1], [5.71, 7.97, 4.63], [1.94, 7.66, 9.92], [3.86, 9.21, 6.89], [2.95, 6.8, 7.48], [4.03, 8.85, 2.84], [1.27, 8.64, 6.56], [7.13, 4.78, 7.55], [9.72, 10.88, 4.83], [1.92, 0.31, 10.59], [0.28, 5.96, 10.16], [3.27, 3.0, 4.32], [7.23, 1.1, 6.86], [5.66, 5.08, 9.64], [1.12, 1.72, 8.4], [11.24, 10.83, 9.12], [4.65, 4.84, 7.16], [7.72, 9.83, 6.26], [4.49, 1.56, 6.24], [7.96, 8.31, 1.17], [3.35, 0.47, 4.0], [1.79, 1.25, 1.86], [6.93, 7.42, 10.25], [11.11, 11.23, 0.72]], "Si": [[11.13, 8.05, 6.84], [6.6, 3.04, 3.66], [8.9, 3.18, 4.32], [5.84, 5.64, 2.36], [2.63, 8.99, 2.07], [8.32, 7.88, 10.99], [5.75, 4.32, 8.21], [10.52, 0.84, 4.33], [3.09, 5.23, 7.12], [5.67, 1.37, 7.35], [3.32, 8.3, 10.5], [4.17, 1.7, 4.65], [7.19, 7.41, 4.28], [1.37, 0.26, 9.05], [1.92, 0.36, 3.23], [1.14, 3.12, 7.63], [1.02, 0.91, 0.45], [9.89, 9.87, 9.04], [2.8, 8.07, 6.48], [1.97, 3.79, 4.87], [7.33, 10.9, 7.43], [8.94, 9.52, 5.21], [5.76, 6.34, 10.65], [7.77, 5.02, 6.09], [10.34, 2.93, 0.26], [8.82, 9.08, 2.29], [11.02, 4.62, 2.85], [4.33, 7.66, 3.89], [10.04, 5.56, 10.19], [9.76, 0.46, 1.42], [10.35, 5.24, 7.45], [4.08, 10.19, 8.16], [0.14, 7.59, 1.85]]}}, "density": {"method": "The volume that VASP's r²SCAN+rVV10 gave after the learned potential's quench.", "known_error": "It was 4% from the measured density (root mean square) in 45 oxide glasses and dense films.", "g_per_cm3": 2.26}, "thermal_conductivity": {"method": "Calculated by the harmonic theory of Allen and Feldman, in r²SCAN+rVV10 without spin, by our plane-wave PAW DFT code. That relaxed the cell's atoms again at its volume, to 0.003 eV/Å, and found its force constants by perturbation theory, at 500 eV and Γ. They were interpolated to 4×4×4 wavevectors, with the long-ranged forces of the Born charges. A mode's diffusivity sums its couplings to the others by the heat flux, and we gave that sum's delta function a Gaussian's standard deviation of 1.5 meV, which is four spacings of the lower half of the modes. The modes have Bose–Einstein statistics, and the structure is frozen at every temperature. Anharmonicity, the long free paths of sound waves, any electrons' heat and a film's interfaces are left out.", "known_error": "It usually reads low, and it failed its check on films. For about 55 bulk oxide glasses at room temperature, it gave a median 0.8 of the measured value, and 0.65 to 1.1 for eight in ten. About a quarter of those were measured as diffusivities, which we multiplied by our own heat capacities. For 19 oxide and nitride films the median was 0.8 too, but that range was 0.5 to 1.6, and it predicted the changes between one laboratory's films no better than assuming none. In–Zn and In–Ga–Zn oxides read 0.45 to 0.75, and no oxide of Hf or Zr could be checked. Other temperatures are nearly unchecked, and the cold values can be much lower still, as Si₃N₄'s was at 100 K.", "at_300_k_w_per_m_k": 1.0, "along_x_y_and_z_at_300_k_w_per_m_k": [1.06, 1.02, 0.923], "by_temperature_w_per_m_k": {"100 K": 0.495, "150 K": 0.692, "200 K": 0.829, "250 K": 0.928, "300 K": 1.0, "400 K": 1.1, "500 K": 1.16, "600 K": 1.2}}, "dielectric_response": {"method": "Perturbation theory in r²SCAN+rVV10 by our DFT code, on a shifted 2×2×2 mesh, with the ions' part from the harmonic modes at Γ. One soft mode can dominate that part in a cell.", "known_error": "These weren't themselves checked against measurements. In 356 oxide cells both constants were a median 2% above those of a method in VASP, whose static constant erred by about 25% against measured oxides. That one was 1.6 to 1.8 times too high for five of nine films with much La or Zr, and only 0.4 to 0.6 of the four highest measured constants, those of Nb₂O₅, SrTa₂O₆, LaLuO₃ and a bismuth borate.", "electronic_dielectric_constant": 2.21, "static_dielectric_constant": 3.94, "mean_born_charges_e": {"B": 2.16, "N": -1.91, "O": -1.63, "Si": 3.21}}, "run_times": ["r²SCAN+rVV10 relaxation, perturbation theory with a field and Allen–Feldman sums in our DFT code (100 atoms): 360 s on 16 vCPUs (AMD EPYC)."]}